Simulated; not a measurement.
{"formula": "CaTi3(BO3)4", "space_group": "C2", "property": "band gap", "method": {"name": "HSE06, without phonons or spin–orbit coupling", "program": "dft", "known_error": "In our tests on seven magnetic oxides of Ti or V, HSE06's gap was 0.9 to 2.2 eV wider than the measured one."}, "notes": ["Whether the gap is direct is judged in the zone of the magnetic cell, which is twice as large as the crystal's primitive cell and folds its bands.", "HSE06 can hold up moments and open a false gap in a compound that is really a metal, as many with one d electron or a mixed valence are.", "The remaining notes are on the crystal's structure and ground state.", "r²SCAN+U can choose the wrong magnetic order, or give one to a crystal that really has none.", "A U can give moments to a compound with one d electron that really has none, as it does the metal SrVO₃, and VO₂, whose ions really pair.", "With a U, an order of the d orbitals can distort a crystal far more than it really does."], "caution": "The crystal's structure or ground state is in some doubt; see the notes after the results.", "structure": {"cell": {"a": 7.598, "b": 9.569, "c": 6.117, "beta": 112.7}, "sites": [["Ca", "2a", 0, 0, 0], ["Ti", "2a", 0, 0.4435, 0], ["Ti", "4c", 0.2248, 0.7671, 0.5489], ["B", "2b", 0, 0.0457, 0.5], ["B", "2b", 0, 0.4917, 0.5], ["B", "4c", 0.2197, 0.72, 0.0553], ["O", "2b", 0, 0.6331, 0.5], ["O", "2b", 0, 0.9013, 0.5], ["O", "4c", 0.0592, 0.4198, 0.3442], ["O", "4c", 0.0865, 0.1126, 0.3708], ["O", "4c", 0.1702, 0.7973, 0.2076], ["O", "4c", 0.193, 0.5763, 0.0296], ["O", "4c", 0.1973, 0.2854, 0.0829]], "relaxed_in": "r²SCAN+U (U = 1.4 eV on Ti)", "starting_structure": "a calculated one from the Alexandria database"}, "values": {"band_gap_eV": 1.57, "gap_type": "direct", "least_direct_gap_eV": 1.57, "sizes_of_the_largest_moments_within_atomic_spheres_μB": {"Ti": 0.7}}, "ground_state": {"method": "r²SCAN+U", "program": "dft", "energy_above_hull_meV_per_atom": 13, "band_gap_eV": 0.73, "magnetic_order": "antiferromagnetic", "kind_of_order_is_decided_in_this_method": false}, "notes_on_the_results": {"notes": ["The remaining notes are on the crystal's structure and ground state.", "The crystal's relaxation began in space group R32 with 20 atoms in the primitive cell, and didn't keep that symmetry.", "Against the structure on which the magnetic orders were first compared, the lowest one's relaxation shifts atoms by up to 0.10 Å."]}, "run_times": {"this_property": ["HSE06 single point with band energies (40 atoms, 18 k-points, bands at 5 k-points, spin-polarised): 2.7 min on 16 vCPUs (AMD EPYC)."]}}